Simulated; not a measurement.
{"formula": "EuCrO4", "space_group": "I4_1/amd", "property": "Bader charges", "method": {"name": "r²SCAN, with Bader's analysis of the density", "program": "our DFT code", "known_error": "In our tests on over 100 crystals, our DFT code's and VASP's mean charges of an element differed by 0.01 e in the median, and by about 0.3 e at most, in perchlorates, where our DFT code's match a calculation with all the electrons."}, "notes": ["A Bader charge is not an oxidation state: in a salt it's usually smaller, and in an alloy it also counts how the atoms share the space.", "Our own script averages the atoms' charges, and gives any maximum of the density on a bond between two like atoms of a non-metal or metalloid to those atoms.", "Electrons between the atoms, as in an electride, count as an atom's unless the density has a maximum there.", "The remaining notes are on the crystal's structure and ground state.", "r²SCAN can make the volume of a compound of divalent Eu 5% too small. It also binds trivalent Eu too weakly, by about 0.6 eV for each Eu atom beyond its usual error, in our test against measurement.", "r²SCAN can give a metal moments that are too large, or that the real one lacks, and can choose the wrong order."], "caution": "The crystal's structure or ground state is in some doubt; see the notes after the results.", "structure": {"origin_choice": 2, "cell": {"a": 7.328, "c": 6.371}, "sites": [["Eu", "4a", 0, 0.75, 0.125], ["Cr", "4b", 0, 0.25, 0.375], ["O", "16h", 0, 0.071, 0.2138]], "relaxed_in": "r²SCAN", "starting_structure": "a measured one from the Crystallography Open Database"}, "values": {"mean_charges_e": {"Eu": 1.96, "Cr": 2.14, "O": -1.03}, "mean_basin_volumes_Å3": {"Eu": 15.7, "Cr": 7.3, "O": 15.6}}, "ground_state": {"method": "r²SCAN", "program": "our DFT code", "energy_above_hull_meV_per_atom": 0, "magnetic_order": "ferromagnetic"}, "notes_on_the_results": {"notes": ["The remaining notes are on the crystal's structure and ground state.", "Its Eu has a moment of about 6 μB, which marks it as trivalent, or nearly so. The real trivalent ion has no moment in its ground state, since its orbital moment, which is left out here, cancels its spin. r²SCAN also puts its one empty majority-spin 4f level at or just above the Fermi level, which closes any real gap or makes it far too narrow.", "The Cr ions lie on a symmetry axis and, by a rough count from the net moment, may have their d level partly filled, and no run started from a Jahn–Teller distortion that alternates from ion to ion. So r²SCAN could have missed a gap that needs such a distortion, or an order of the orbitals or charges.", "r²SCAN puts europium's filled 4f states too high, which often closes a gap, and then makes its magnetic order unreliable. In that functional the crystal's electrons nearly fill whole bands, so the real one may well be a semiconductor."]}, "run_times": {"this_property": ["Our DFT code, r²SCAN single point with Bader charges (12 atoms, 8×8×8 k-mesh, spin-polarised): 38 s on 16 vCPUs (AMD EPYC)."]}}